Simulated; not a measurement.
{"material": "amorphous C₇₁H₂₉ at 2.813 g/cm³", "family": "covalent amorphous films", "design": {"base": "C", "second": "H", "second_percent": 29, "third": null, "third_percent": 0, "fourth": null, "fourth_percent": 0, "packing": 100}, "nominal_atomic_percent": {"C": 71.0, "H": 29.0}, "method": "One cell of this glass, which learned potentials quenched from the melt and DFT then relaxed. One cell's values scatter about the glass's. Springs hindered gas molecules from forming while it was hot, and where there is Si they also hinder any O from bonding to C or H. The density is an input. So fast a quench leaves far more dangling bonds than a real film has, and the composition may really crystallise or unmix. VASP then calculated the cells in r²SCAN+rVV10 at one k-point, without spin. A cell counts as relaxed if no force is over 0.15 eV/Å. A learned potential proposes how the ions follow a strain or a field, and directions in which it slides are pinned. That can leave one cell's modulus a fifth too high. The moduli are Voigt's averages, an upper bound. Neighbours are counted within 0.4 Å of the sum of their covalent radii but not across four-membered rings, and their means are over the atoms other than hydrogen. The mean bond length averages each kind of bond's median, and leaves out bonds to hydrogen. The formation energy is from the elements' crystals and molecules, whose runs had their own cutoff and k-meshes, with no correction. The electrons' responses are plain r²SCAN's. The spectrum is of independent electrons on a finer mesh, with the empty bands raised by HSE06's shift. The index is at 633 nm, from ε∞ in a finite field, with that spectrum's dispersion. A defect's absorption can pull a cell's index below √ε∞.", "check_against_measurements": {"summary": "Against measurements on deposited films, at their measured densities, this method's mean error, and its root-mean-square error in a change, were: Young's modulus 15% high and 31% (9 cases, and 4 with no value); index 31% high and 76% (10 cases, and 7 with no value); dielectric constant κ 4% low and 23% (13 cases, and 1 with no value). Over amorphous materials of all sorts, they were 1% high and 2% for 50 bond lengths, and 1% high and 13% for 53 coordination numbers. The index did no better than predicting no change. No formation energy or thermal conductivity was compared.", "properties": {"Young's modulus": {"bar": "missed, with an error in a change of 31%, against a bar of 22% and 143% for predicting no change", "least_change_taken_as_resolved": "37%"}, "dielectric constant κ": {"bar": "missed, with an error in a change of 23%, against a bar of 15% and 40% for predicting no change", "least_change_taken_as_resolved": "27%"}, "mean bond length": {"bar": "missed, with an error in a change of 2.7% among films, against a bar of 2% and 22% for predicting no change", "least_change_taken_as_resolved": "4%"}, "mean coordination number": {"bar": "missed, with an error in a change of 13% (15% among films), against a bar of 10% and 69% for predicting no change", "least_change_taken_as_resolved": "17%"}}, "failed": {"refractive index": "an error in a change of 76%, against a bar of 3.5% and 18% for predicting no change"}}, "atoms_in_the_cell": {"C": 88, "H": 36}, "density_g_per_cm3": 2.813, "youngs_modulus_gpa": 549.612, "mean_coordination": 3.795, "mean_bond_length_angstrom": 1.51, "formation_energy_ev_per_atom": 0.39, "pressure_gpa": 27.529, "bulk_modulus_gpa": 327.411, "shear_modulus_gpa": 225.21, "hse06_gap_between_levels_at_gamma_ev": 0.213, "failures": ["It gave no response to a field. Its gap in r²SCAN is under 0.25 eV, which is too narrow for a finite field."], "structure_from_the_learned_potential": {"cubic_cell_side_angstrom": 8.642, "positions_angstrom": {"C": [[2.864, 6.595, 1.082], [5.278, 6.862, 1.813], [7.605, 3.874, 4.87], [1.122, 8.043, 5.497], [6.177, 7.419, 2.854], [6.669, 7.975, 5.868], [2.376, 3.616, 4.06], [6.856, 1.596, 4.941], [8.619, 3.645, 7.169], [5.955, 8.465, 3.612], [4.069, 6.861, 4.761], [3.435, 8.501, 8.256], [1.052, 6.561, 5.627], [7.223, 6.517, 5.497], [3.893, 0.014, 2.196], [3.706, 8.277, 4.686], [1.164, 2.285, 1.087], [7.781, 4.428, 0.71], [1.474, 4.302, 5.087], [5.306, 1.093, 7.263], [2.621, 4.166, 1.551], [4.751, 2.772, 2.567], [1.358, 7.086, 3.037], [1.509, 3.627, 0.519], [4.997, 2.215, 6.255], [7.888, 4.262, 2.222], [2.115, 5.667, 5.107], [7.578, 6.848, 1.139], [7.507, 0.201, 8.28], [2.301, 0.088, 4.742], [6.865, 5.297, 2.713], [4.001, 2.594, 0.134], [3.876, 7.116, 2.164], [0.475, 4.495, 2.983], [3.07, 2.456, 4.309], [6.105, 2.48, 1.959], [3.658, 6.293, 3.407], [2.387, 1.841, 1.823], [3.177, 5.945, 7.338], [3.244, 5.238, 0.87], [7.141, 5.612, 6.614], [8.517, 6.178, 4.793], [6.232, 1.964, 0.729], [2.591, 0.608, 2.314], [4.496, 0.217, 0.731], [4.538, 3.777, 7.994], [1.48, 6.864, 1.581], [1.02, 2.081, 5.513], [5.553, 7.853, 0.767], [8.447, 8.365, 4.32], [4.444, 1.976, 3.834], [1.973, 4.523, 2.889], [4.33, 8.614, 7.112], [5.874, 5.481, 1.63], [0.069, 8.136, 7.789], [2.249, 5.946, 3.598], [7.001, 0.13, 4.629], [4.429, 4.624, 5.636], [6.715, 0.442, 6.997], [3.506, 2.808, 1.56], [4.236, 3.442, 6.568], [0.366, 4.375, 8.502], [7.444, 6.712, 2.645], [5.038, 1.501, 0.08], [4.55, 0.397, 3.629], [4.045, 5.139, 8.31], [6.953, 5.638, 0.61], [0.412, 2.031, 4.127], [0.661, 0.019, 6.734], [1.749, 8.614, 3.301], [8.143, 2.258, 7.476], [8.38, 0.664, 2.166], [7.44, 1.533, 6.35], [2.384, 1.536, 5.27], [0.122, 4.695, 4.4], [7.438, 2.807, 2.525], [3.47, 5.834, 5.784], [7.601, 1.684, 0.182], [7.675, 2.54, 4.098], [7.448, 4.163, 6.372], [5.439, 2.043, 4.998], [8.572, 7.051, 3.6], [0.447, 0.684, 3.461], [0.25, 1.344, 6.509], [6.858, 7.917, 0.514], [2.837, 7.147, 8.28], [8.387, 1.957, 1.5], [1.153, 3.426, 6.216]], "H": [[6.65, 4.232, 4.559], [3.197, 3.221, 6.547], [3.165, 2.21, 8.203], [0.708, 5.376, 8.255], [0.16, 8.568, 1.522], [0.858, 6.294, 6.653], [4.226, 5.377, 3.245], [6.356, 5.129, 3.627], [2.625, 0.58, 8.302], [4.848, 7.665, 7.126], [6.467, 6.253, 4.772], [2.236, 5.406, 7.353], [5.64, 7.734, 5.835], [2.892, 1.438, 6.226], [7.826, 5.994, 7.34], [0.964, 2.696, 3.47], [4.898, 5.81, 8.422], [6.15, 5.726, 7.021], [5.615, 3.786, 8.131], [5.129, 6.773, 4.799], [1.227, 1.599, 0.221], [6.524, 5.84, 8.326], [1.192, 7.75, 1.05], [3.949, 8.63, 6.005], [5.407, 5.014, 5.799], [2.159, 3.446, 8.328], [4.437, 4.289, 4.616], [7.341, 0.426, 2.296], [0.797, 6.09, 1.266], [5.217, 4.653, 1.459], [4.809, 3.785, 2.961], [0.114, 7.12, 8.122], [7.132, 3.652, 0.349], [1.807, 7.317, 8.091], [6.579, 3.61, 6.692], [1.969, 3.261, 6.886]]}}, "structure_relaxed_by_dft": {"cubic_cell_side_angstrom": 8.642, "positions_angstrom": {"C": [[2.875, 6.577, 1.087], [5.274, 6.873, 1.819], [7.6, 3.879, 4.874], [1.123, 8.05, 5.494], [6.17, 7.416, 2.865], [6.673, 7.973, 5.863], [2.387, 3.625, 4.069], [6.85, 1.586, 4.946], [8.612, 3.647, 7.173], [5.962, 8.481, 3.607], [4.069, 6.875, 4.756], [3.449, 8.488, 8.287], [1.063, 6.565, 5.636], [7.223, 6.529, 5.505], [3.891, 0.025, 2.198], [3.709, 8.279, 4.643], [1.162, 2.271, 1.064], [7.794, 4.431, 0.717], [1.467, 4.306, 5.096], [5.3, 1.089, 7.264], [2.6, 4.144, 1.525], [4.74, 2.782, 2.553], [1.356, 7.088, 3.035], [1.514, 3.625, 0.509], [4.987, 2.208, 6.251], [7.885, 4.267, 2.233], [2.118, 5.665, 5.108], [7.592, 6.842, 1.136], [7.511, 0.204, 8.279], [2.312, 0.1, 4.726], [6.845, 5.287, 2.717], [4.007, 2.598, 0.111], [3.866, 7.121, 2.156], [0.474, 4.512, 2.992], [3.075, 2.468, 4.323], [6.102, 2.488, 1.959], [3.647, 6.3, 3.398], [2.389, 1.825, 1.784], [3.189, 5.936, 7.334], [3.294, 5.214, 0.892], [7.14, 5.627, 6.618], [8.519, 6.183, 4.806], [6.226, 1.964, 0.733], [2.591, 0.611, 2.31], [4.488, 0.224, 0.742], [4.555, 3.778, 7.974], [1.471, 6.831, 1.585], [1.016, 2.083, 5.513], [5.569, 7.877, 0.791], [8.45, 8.364, 4.315], [4.441, 1.992, 3.827], [1.979, 4.518, 2.889], [4.328, 8.588, 7.13], [5.883, 5.494, 1.606], [0.076, 8.14, 7.798], [2.249, 5.947, 3.594], [7.013, 0.13, 4.626], [4.453, 4.642, 5.629], [6.716, 0.434, 6.994], [3.508, 2.799, 1.531], [4.231, 3.453, 6.55], [0.373, 4.373, 8.5], [7.435, 6.702, 2.665], [5.035, 1.501, 0.078], [4.561, 0.408, 3.625], [4.062, 5.143, 8.296], [6.964, 5.632, 0.594], [0.405, 2.033, 4.126], [0.667, 0.023, 6.737], [1.746, 8.621, 3.286], [8.132, 2.259, 7.477], [8.372, 0.665, 2.169], [7.435, 1.529, 6.353], [2.388, 1.546, 5.282], [0.12, 4.703, 4.418], [7.437, 2.808, 2.53], [3.483, 5.846, 5.776], [7.597, 1.686, 0.185], [7.663, 2.542, 4.107], [7.438, 4.172, 6.382], [5.43, 2.032, 4.999], [8.575, 7.048, 3.603], [0.446, 0.685, 3.46], [0.245, 1.344, 6.515], [6.857, 7.93, 0.521], [2.847, 7.126, 8.291], [8.384, 1.954, 1.498], [1.141, 3.425, 6.224]], "H": [[6.65, 4.256, 4.572], [3.183, 3.277, 6.54], [3.177, 2.204, 8.173], [0.716, 5.378, 8.255], [0.152, 8.563, 1.532], [0.884, 6.305, 6.67], [4.224, 5.392, 3.242], [6.293, 5.105, 3.609], [2.63, 0.563, 8.296], [4.877, 7.653, 7.171], [6.475, 6.239, 4.778], [2.253, 5.381, 7.344], [5.632, 7.748, 5.826], [2.881, 1.423, 6.247], [7.836, 6.007, 7.337], [0.937, 2.682, 3.456], [4.919, 5.807, 8.414], [6.138, 5.747, 7.005], [5.632, 3.789, 8.124], [5.134, 6.786, 4.75], [1.214, 1.595, 0.192], [6.527, 5.818, 8.315], [1.169, 7.699, 1.025], [3.871, 8.583, 6.124], [5.422, 5.046, 5.822], [2.162, 3.449, 8.315], [4.475, 4.302, 4.61], [7.331, 0.433, 2.308], [0.83, 6.003, 1.32], [5.169, 4.704, 1.425], [4.794, 3.805, 2.932], [0.124, 7.122, 8.135], [7.147, 3.644, 0.38], [1.818, 7.304, 8.081], [6.567, 3.629, 6.702], [1.948, 3.243, 6.903]]}}, "run_times": ["melt and quenches on learned NEPs in LAMMPS, and an anneal on PET-MAD-S 1.6, 6 runs (124 to 125 atoms): 8,427 to 10,333 s each on 4 vCPUs (AMD EPYC).", "r²SCAN+rVV10 relaxation in VASP, 6 runs (124 to 125 atoms): 251 to 1,574 s each on 16 vCPUs (AMD EPYC, Intel Xeon).", "r²SCAN response to a field in VASP, with no result, 3 runs: 74 to 193 s each on 16 vCPUs (AMD EPYC).", "r²SCAN+rVV10 elastic constants in VASP, 6 runs (124 to 125 atoms): 395 to 2,418 s each on 16 vCPUs (AMD EPYC, Intel Xeon).", "HSE06 levels in VASP, 4 runs (124 to 125 atoms): 230 to 1,165 s each on 16 vCPUs (AMD EPYC, Intel Xeon).", "r²SCAN optical spectrum in VASP, 4 runs (124 to 125 atoms): 338 to 447 s each on 16 vCPUs (AMD EPYC).", "r²SCAN response to a field in VASP (125 atoms): 1,429 s on 16 vCPUs (AMD EPYC).", "r²SCAN+rVV10 force constants in VASP (125 atoms): 247 s on 16 vCPUs (Intel Xeon)."]}